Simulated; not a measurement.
{"formula": "ScMg2HfPd4", "space_group": "R-3m", "property": "optical response and colour of a metal", "method": {"name": "r²SCAN", "program": "dft", "known_error": "In our tests on 21 metals, its reflectance near 633 nm missed the measured one by 4 percentage points in the median, but by 19 to 28 in copper, TiN and AuAl₂, and in an earlier test by 38 in VN."}, "notes": ["The spectrum is that of independent particles, without local fields or spin–orbit coupling. The free electrons' damping isn't calculated, but taken as 0.1 eV. The transitions between bands are smeared by 0.1 eV, and their lifetimes, which would smooth peaks and dips, are left out.", "A reflectance is a flat surface's at normal incidence, and the colour is that of its mirror reflection in daylight. They and ε are means over polarisations. The film is free-standing and has that mean ε, and the sunlight is AM1.5G. The sphere is far smaller than the wavelength, and a value for a range is a mean over photon energy.", "The lowest plasmon is taken as the first energy at which ε₁ rises through zero with an ε₂ under 2, or under 5 if that zero is sharp. The strongest peak of energy loss can lie far higher. Over 8 eV ε₁ often grazes zero, so the plasmon can be many eV wide, and another zero could have counted. Its energy hasn't been tested against measurement."], "structure": {"cell": {"a": 4.58, "c": 22.39}, "sites": [["Sc", "3a", 0, 0, 0], ["Mg", "6c", 0, 0, 0.2511], ["Hf", "3b", 0, 0, 0.5], ["Pd", "6c", 0, 0, 0.1271], ["Pd", "6c", 0, 0, 0.3766]], "relaxed_in": "r²SCAN", "starting_structure": "a calculated one from the Alexandria database"}, "values": {"unscreened_plasma_energy_of_free_electrons_eV": 6.01, "polarisation_of_plasmon_and_onset": "none, as they are those of the mean ε", "lowest_plasmon_eV": 12.21, "interband_onset_eV": null, "reflectance_percent": {"450 nm": 37, "550 nm": 38, "633 nm": 48, "650 nm": 54}, "permittivity_at_633_nm": {"ε1": -3.0, "ε2": 5.5}, "interband_ε2": {"0.5 eV": 80, "0.75 eV": 29, "1 eV": 9.9, "1.25 eV": 4.7, "1.5 eV": 3.1, "2 eV": 5.5, "3 eV": 7.1, "5 eV": 7.7}, "plasmonic_quality_−ε1/ε2_at_633_nm": 0.55, "colour_CIELAB": {"L*": 69, "a*": 6, "b*": 4, "C*": 7}, "sunlight_absorbed_by_an_opaque_piece_percent": 33, "daylight_through_a_10_nm_film_percent": 51, "width_of_hyperbolic_range_eV": 0.0, "absorption_of_a_small_sphere_in_water_um2_per_um3": {"400 to 700 nm": 31, "700 to 1350 nm": 4.4}, "mean_interband_ε2_from_800_to_2500_nm": 20}, "ground_state": {"method": "r²SCAN", "program": "dft", "energy_above_hull_meV_per_atom": 0, "magnetic_order": "none"}, "notes_on_the_results": {"notes": ["The mean ε₁ first rises through zero at 2.37 eV, but with an ε₂ of 7.6 that is too damped to count as a plasmon. The lowest zero that is sharp, or has little loss, is the plasmon at 12.21 eV.", "Up to 8 eV, the mean ε₂ of the transitions between bands has local peaks of 11 at 3.7 eV and 8.8 at 5.3 eV. It is already over 1 at 0.3 eV, the lowest energy that is looked at, so no onset is given. A clear window, in which it stays under 1 just above the plasmon, is looked for only where the plasmon lies under 5 eV.", "Between 0.5 and 5 eV, a small sphere of it in water absorbs with its most prominent peak at 1.89 eV, where its cross-section for each volume is 41 μm² per μm³ and ε is −4.2 + 4.8i for the polarisation that absorbs most. By 5 eV that cross-section has risen further, to 53. The sphere's plasmon needs ε₁ near −3.5 and a small ε₂.", "From 2.32 eV to 2.39 eV, ε₁ is negative for one polarisation and positive for another, and that is the widest of several such stretches. But to count as hyperbolic it has to be larger in size than ε₂ in both, and no such range is 0.05 eV wide. Within that stretch it comes nearest at 2.35 eV, where ε is −0.15 + 7.5i across c and 0.13 + 7.6i along c."]}, "run_times": {"this_property": ["r²SCAN single point with independent-particle optics (8 atoms, 500 k-points, 137 bands, k·p interpolation between the k-points): 90 s on 4 vCPUs (AMD EPYC)."]}}